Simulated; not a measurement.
{"formula": "BaTeO3", "space_group": "P2_1/m", "property": "point defect", "of": {"defect": "Ba on Te's site"}, "method": {"name": "r²SCAN supercell at one k-point, searched from several starting structures in PBEsol, corrected for its size, and set against HSE06's band edges", "program": "VASP 6.6.1, with our DFT code for the band edges and the permittivity, and pydefect 0.10.1 for the correction", "known_error": "This sort of defect wasn't checked systematically, but donors' levels deeper than 0.1 eV were 0.4 eV from measured ones on average, and anion vacancies' 0.6 eV; formation energies were 0.5 eV off for Schottky and Frenkel pairs, nearly all in halides, and a like calculation of neutral oxygen vacancies was 0.8 eV off."}, "notes": ["Charges from +4 to −2 were calculated, in a supercell of 60 atoms whose images lie 11.2 Å apart. There, at one mean-value k-point, away from Γ, VASP relaxed 21 defect structures with PBEsol, and then, with r²SCAN, the best at each charge that the defect held. A relaxation stops, often at its first step in the second functional, once it is predicted to gain under 4 meV more in the first or 8 meV in the second, and that gain is counted. One that runs out of steps may have up to 50 meV left. The size correction (after Kumagai and Oba) uses a static permittivity of 8.9 to 19.6 by axis.", "The remaining notes are on the crystal's structure and ground state.", "The gap in r²SCAN is typically 20 to 30% too narrow, by our tests."], "caution": "Some of these results are doubtful; see the notes after them.", "structure": {"cell": {"a": 4.638, "b": 5.937, "c": 7.102, "beta": 106.33}, "sites": [["Ba", "2e", 0.1608, 0.25, 0.3107], ["Te", "2e", 0.4292, 0.25, 0.8505], ["O", "2e", 0.8453, 0.25, 0.8872], ["O", "4f", 0.3223, 0.0123, 0.672]], "relaxed_in": "r²SCAN", "starting_structure": "a measured one from the Crystallography Open Database"}, "values": {"stable_charges": null, "transition_levels": null}, "ground_state": {"method": "r²SCAN", "program": "our DFT code", "energy_above_hull_meV_per_atom": 0, "magnetic_order": "none"}, "notes_on_the_results": {"notes": ["The band edges are HSE06's, by our DFT code, 3.9 eV apart. Aligned by the mean electrostatic potential, HSE06's valence-band top lies 0.53 eV below r²SCAN's, and its conduction-band bottom 0.23 eV above r²SCAN's, whose gap is 3.13 eV with the supercell's settings. These values leave out spin–orbit coupling, which hardly changes the ground state's gap. Unless it is said below, a deep level stays put while those edges move, so its depth changes by that edge's shift.", "The defect's levels aren't settled, since at a charge of +4 the whole cell rearranged. Started from the same rearrangement, the perfect supercell gains nothing that matters in PBEsol, so the rearrangement is the defect's own, and reaches too far for this cell.", "The study goes on without counting those runs of the defect, so none of the numbers below is settled. As the Fermi level rises through the gap, the defect's charge goes from +3 to +2, then 0, then −1, then −2. (+3/+2) lies 0.76 eV above the valence-band top and 3.14 eV below the conduction-band bottom. (+2/0) lies 1.36 eV above the valence-band top and 2.54 eV below the conduction-band bottom. It takes more than one electron at once (negative U), and there the charge +1 lies 0.14 eV higher. (0/−1) isn't settled: it comes out 1.86 eV above the valence-band top and 2.04 eV below the conduction-band bottom, but would move towards the trapped hole's level by as much as that one is too deep. The crossing (0/−2) doesn't depend on that, and lies 2.19 eV above the valence-band top. (−1/−2) lies 2.53 eV above the valence-band top and 1.37 eV below the conduction-band bottom: its hole traps itself on a pair of O that were 4.13 Å apart. That comes from the closed shell's own orbital, counted from the band edge, which avoids the self-interaction that spreads such a carrier. This level moves with that edge, so HSE06's shift is no part of its depth. In our tests a carrier that spreads this far over its neighbours came out 0.2 to 0.3 eV too deep in a cell of the usual size.", "At a charge of −2, it has 4 O at 2.39 to 2.77 Å, where Te had 4 O at 1.87 to 2.79 Å, and lies 0.4 Å off the site. At a charge of 0, it has 3 O at 2.38 to 2.74 Å, where Te had 4 O at 1.87 to 2.79 Å (of which 1 O is now 2.91 Å away), and lies 0.4 Å off the site, and one O atom has moved 1.1 Å away from the defect's site. At a charge of +2, it has 7 O at 2.47 to 2.99 Å, where Te had 3 O at 1.87 Å (of which 1 O is now 3.42 Å away), and lies 0.8 Å off the site, and 3 O atoms have moved 1.1 to 1.3 Å off their sites. At a charge of +3, with one unpaired electron and 96% of the atoms' spin on two O, it has 7 O at 2.57 to 2.99 Å, where Te had 3 O at 1.87 Å (of which 1 O is now 3.27 Å away), and lies 0.9 Å off the site, and 3 O atoms have moved 0.9 to 1.1 Å off their sites. At a charge of −1 the defect has the trapped hole. It is shared by two O, which close from 4.13 to 3.87 Å and hold 30% and 28% of its orbital. Another bond of 2.13 Å, between one O and one Te, shortens by 0.17 Å.", "Formation energy, not settled: 4.51 eV with the Fermi level in mid-gap (1.12 eV at the valence-band top and 1.19 eV at the conduction-band bottom), under the conditions of growth that favour the defect most, with chemical potentials, counted from the elements at 0 K, of −4.12 eV for Ba and −0.12 eV for Te, in equilibrium with solid Ba₃TeO₆ (structure by analogy). Under the conditions that favour it least, it costs 1.02 eV more.", "At a charge of +2 the defect can capture an electron from the conduction-band bottom, which frees 2.40 eV. Its luminescence isn't settled, since with the atoms held the charge of +1 didn't stay on the defect, so these numbers are only for information. The atoms then move, by 10.3 amu^½ Å in mass-weighted distance, and give 1.95 eV to phonons, so the emission peaks at 0.45 eV. Of that relaxation, 0.29 eV is the correction for the cell's size, mostly for the ions' polarisation beyond it. The motion and its forces are only those within the cell. By the forces that set off that motion, the phonons' mean energy is 41 meV, and so the Huang–Rhys factor is 48. That makes the band 0.66 eV wide at half its height in the cold, and 0.82 eV at 300 K. The two states' parabolas cross 0.03 eV up, which is the classical barrier to capture without light. Any error in HSE06's gap passes into these energies. This capture is at the level (+2/+1), 1.50 eV above the valence-band top and 2.40 eV below the conduction-band bottom. That isn't among the levels above, since the state at a charge of +1 misses being stable by 0.14 eV where it comes nearest. In that state, with one unpaired electron and 94% of the atoms' spin on two O, it has 5 O at 2.45 to 2.98 Å, where Te had 4 O at 1.87 to 2.79 Å, and lies 0.6 Å off the site, and one O atom has moved 1.0 Å away from the defect's site.", "At a charge of +4 at least one starting structure didn't settle, or rearranged the whole cell, and is left out.", "These further numbers aren't settled. A state at a charge of +4 isn't counted, since the whole cell rearranged. If it is counted, then by r²SCAN's own states, at +4, +3, +2, +1, 0, −1 and −2, without the trapped one, (+4/+2) lies 0.81 eV above the valence-band top.", "This Ba has no valence electron left to give once the defect's charge is −2, so at 0 and +2 the further holes are on the host's atoms, some of which may have formed a new bond. Only the nearest neighbours are listed, so longer bonds may be left out."]}, "run_times": {"this_property": ["Our DFT code, r²SCAN single point (10 atoms, 48 k-points): 10 s on 4 vCPUs (Intel Xeon 6975P-C).", "Our DFT code, HSE06 single point with band energies (10 atoms, 36 k-points, bands at 4 k-points): 57 s on 16 vCPUs (AMD EPYC).", "Our DFT code, r²SCAN single point with band energies (10 atoms, 108 k-points, bands at 4 k-points): 12 s on 4 vCPUs (AMD EPYC).", "Our DFT code, r²SCAN DFPT Γ-point phonons, permittivity and Born charges with their ground state (10 atoms, 48 k-points, further k-points of its own for the field's response): 4.5 min on 4 vCPUs (AMD EPYC 7R43).", "Our DFT code, r²SCAN DFPT Γ-point phonons with their ground state (10 atoms, 200 k-points): 18 s on 16 vCPUs (AMD EPYC 9R45).", "pydefect, finite-size charge corrections, 31 runs: 2 to 5 s each on 4 vCPUs, summing to 87 s.", "Its runs, timed or not, include those on the perfect crystal, and any on an element, but not those behind its hull of competing phases."]}}